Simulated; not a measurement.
{"formula": "Cs3B6H12Se4Br", "space_group": "P6_3mc", "property": "point defect", "of": {"defect": "Br vacancy"}, "method": {"name": "r²SCAN supercell at one k-point, searched from several starting structures in PBEsol, corrected for its size, and set against HSE06's band edges", "program": "VASP 6.6.1, with our DFT code for the band edges and the permittivity, and pydefect 0.10.1 for the correction", "known_error": "Seven anion vacancies' levels were 0.6 eV from measured ones on average; formation energies were 0.5 eV off for Schottky and Frenkel pairs, nearly all in halides, and a like calculation of neutral oxygen vacancies was 0.8 eV off."}, "notes": ["Charges from +1 to −1 were calculated, in a supercell of 104 atoms whose images lie 10.7 Å apart. There, at one mean-value k-point, away from Γ, VASP relaxed six defect structures with PBEsol, and then, with r²SCAN, the best at each charge that the defect held. A relaxation stops, often at its first step in the second functional, once it is predicted to gain under 4 meV more in the first or 8 meV in the second, and that gain is counted. One that runs out of steps may have up to 50 meV left. The size correction (after Kumagai and Oba) uses a static permittivity of 5.4 to 5.9 by axis.", "The remaining notes are on the crystal's structure and ground state.", "The gap in r²SCAN is typically 20 to 30% too narrow, by our tests."], "caution": "Some of these results are doubtful; see the notes after them.", "values": {"host_band_gap_eV": 5.62, "stable_charges": [1, 0], "transition_levels": [{"charges": "+1/0", "above_valence_band_eV": 4.18, "below_conduction_band_eV": 1.44}], "formation_energy_with_fermi_level_at_valence_band_top_eV": {"+1": -1.09, "0": 3.09, "-1": 8.85}, "formation_energy_with_fermi_level_in_mid_gap_eV": 1.72, "growth_for_these_energies": {"chemical_potentials_from_elements_at_0_K_eV": {"Br": -1.19}, "in_equilibrium_with": ["solid CsBr from the Materials Project", "solid Cs₃(B₁₂H₁₂)Br from the Materials Project", "solid BSe₂ from the Materials Project", "solid Cs₄B₉Se₉ from the Materials Project"]}, "unpaired_electrons": {"+1": 0, "0": 1}, "capture_of_a_carrier": {"charge_before": 0, "captures": "hole", "zero_phonon_line_eV": 4.18, "relaxation_energy_eV": 0.61, "mean_phonon_energy_meV": 32, "huang_rhys_factor": null, "classical_barrier_to_nonradiative_capture_eV": 5.24, "emission_peak_if_radiative_eV": 3.57, "emission_width_at_300_K_eV": 0.44}}, "structure": {"cell": {"a": 10.721, "c": 8.887}, "sites": [["Cs", "6c", 0.1558, 0.8442, 0], ["B", "6c", 0.2308, 0.7692, 0.3657], ["B", "6c", 0.4363, 0.5637, 0.6689], ["H", "6c", 0.4338, 0.5662, 0.8046], ["H", "6c", 0.4963, 0.5037, 0.6174], ["H", "12d", 0.1076, 0.4044, 0.3236], ["Se", "2b", "1/3", "2/3", 0.2765], ["Se", "6c", 0.2258, 0.7742, 0.5969], ["Br", "2a", 0, 0, 0.254]], "relaxed_in": "r²SCAN", "starting_structure": "a calculated one from the Materials Project"}, "ground_state": {"method": "r²SCAN", "program": "our DFT code", "energy_above_hull_meV_per_atom": 0, "magnetic_order": "none"}, "notes_on_the_results": {"notes": ["Aligned by the mean electrostatic potential, HSE06's valence-band top lies 0.38 eV below r²SCAN's, and its conduction-band bottom 0.23 eV above r²SCAN's, whose gap is 5.01 eV with the supercell's settings. Unless it is said below, a deep level stays put while those edges move, so its depth changes by that edge's shift.", "No negative state was found to be stable in the gap (though the crossing (0/−1) lies only 0.14 eV inside the conduction band).", "At a charge of +1, its 6 nearest Cs (at first 3.63 to 3.67 Å away) move about 0.25 Å outwards, its 6 nearest H (at first 3.94 Å away) move by under 0.05 Å on average, its 3 nearest B (at first 4.40 Å away) move by under 0.05 Å on average, and its 3 nearest Se (at first 4.42 Å away) move by under 0.05 Å on average. At a charge of 0, with one unpaired electron and 64% of the atoms' spin on six Cs and one Se, its 6 nearest Cs (at first 3.63 to 3.67 Å away) move about 0.05 Å outwards, its 6 nearest H (at first 3.94 Å away) move by under 0.05 Å on average, its 3 nearest B (at first 4.40 Å away) move by under 0.05 Å on average, and its 3 nearest Se (at first 4.42 Å away) move by under 0.05 Å on average.", "By these energies the crystal can't form from Br₂ and H₂ at 1000 K and 1 bar (−1.08 eV for Br and −0.71 eV for H), so the growth that needs the least of those gases is taken, whether or not it is the best.", "At a charge of 0 the defect can capture a hole from the valence-band top, which frees 4.18 eV. The atoms then move, by 7.4 amu^½ Å in mass-weighted distance, and give 0.61 eV to phonons, so the emission peaks at 3.57 eV. Of that relaxation, 0.25 eV is the correction for the cell's size, mostly for the ions' polarisation beyond it. The motion and its forces are only those within the cell. By the forces that set off that motion, the phonons' mean energy is 32 meV, and so the Huang–Rhys factor is 19. That makes the band 0.33 eV wide at half its height in the cold, and 0.44 eV at 300 K. The two states' parabolas cross 5.2 eV up, which is the classical barrier to capture without light. Any error in HSE06's gap passes into these energies. Stiff modes rule the phonons' mean energy, and far softer ones the atoms' motion, so that Huang–Rhys factor can't be trusted. The hole is taken from its band's edge, though by this method it first traps itself in this crystal, by 0.59 eV, which would lower the zero-phonon line by as much. In our tests in GaN, this method's emission peaks were 0.15 to 0.9 eV too low.", "With the Fermi level less than 1.09 eV above the valence-band top its energy is below zero, so it would form until it had pushed the Fermi level back.", "At a charge of −1, where it isn't stable, the last carriers may be the band's own, which only so small a cell holds near the defect. HSE06 often makes so wide a gap too narrow, by a few tenths of an eV or, in the widest, by over 2 eV, so levels may lie further from one edge or both than is given, and one just inside the true gap may be missed. The edges' error also passes into the formation energies of charged states, and of those with a shallow or localised carrier."]}, "run_times": {"this_property": ["Our DFT code, r²SCAN single point (52 atoms, 3×3×3 k-mesh): 54 s on 4 vCPUs (Intel Xeon).", "Our DFT code, HSE06 single point with band energies (52 atoms, 12 k-points, bands at 2 k-points): 2.2 min on 32 vCPUs (AMD EPYC).", "Our DFT code, r²SCAN single point with band energies (52 atoms, 36 k-points, bands at 4 k-points): 12 s on 16 vCPUs (AMD EPYC).", "Our DFT code, r²SCAN DFPT Γ-point phonons, permittivity and Born charges with their ground state (52 atoms, 3×3×3 k-mesh, further k-points of its own for the field's response): 4.3 min on 16 vCPUs (Intel Xeon).", "pydefect, finite-size charge corrections, 7 runs: 2 to 3 s each on 4 vCPUs (AMD EPYC), summing to 15 s.", "Its runs, timed or not, include those on the perfect crystal, and any on an element, but not those behind its hull of competing phases."]}}